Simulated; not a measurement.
{"formula": "Hf2Ni6Pt", "space_group": "C2/m", "property": "relaxed structure and formation energy", "method": {"name": "r²SCAN", "program": "dft", "known_error": "On alloys and other crystals with few anions or none in our tests, it missed measured formation enthalpies by 0.05 eV per atom and volumes by 1.5% on average. Its competing phases and elements may have used any of our builds. Put on one zero, their energies agreed within 0.13 meV per atom in nine of ten, but about one magnetic run in fifty ended in another state."}, "notes": ["A learned potential took the relaxation's first steps, and DFT finished it. No distortion of lower symmetry was looked for, except any that an order of spins or orbitals brings, so the crystal may be unstable against one.", "The values with spin–orbit coupling rest on a further run, with no atom moved. All the others leave it out.", "The hull is built from a list of measured and predicted phases of these elements, in the same method. Most of those were relaxed by a learned potential and then loosely by DFT, which in a few left the potential's cell as it was.", "In our tests the cohesive energies of 22 transition metals missed by 0.4 eV per atom on average, and a compound carries its elements' errors in proportion.", "The states at the Fermi level are averaged over about 0.1 eV.", "A label such as Ni1 counts that element's sites, in the structure's order.", "The formation energy is relative to hcp Hf, ferromagnetic fcc Ni and fcc Pt.", "Our list of phases has no other structure of this formula, so none was compared."], "structure": {"cell": {"a": 4.603, "b": 8.556, "c": 6.304, "beta": 107.3}, "sites": [["Hf", "4i", 0.3806, 0, 0.7202], ["Ni", "4e", 0.25, 0.25, 0], ["Ni", "8j", 0.1394, 0.1692, 0.3487], ["Pt", "2a", 0, 0, 0]], "relaxed_in": "r²SCAN", "before_relaxation": {"source": "a calculated one, made by putting other elements into a structure from the Materials Project or the Crystallography Open Database and relaxing it with the learned potential PET-OMat", "space_group": "C2/m", "cell": {"a": 4.654, "b": 8.533, "c": 6.34, "beta": 106.75}, "sites": [["Hf", "4i", 0.384, 0, 0.7224], ["Ni", "4e", 0.25, 0.25, 0], ["Ni", "8j", 0.1363, 0.1673, 0.35], ["Pt", "2a", 0, 0, 0]]}}, "values": {"formation_energy_eV_per_atom": -0.48, "energy_above_hull_meV_per_atom": 81, "cohesive_energy_eV_per_atom": 5.63, "band_gap_eV": 0.0, "states_at_fermi_level_per_eV_per_atom": 0.75, "unenhanced_sommerfeld_coefficient_mJ_per_K2_per_mol_of_atoms": 1.77, "density_g_per_cm3": 12.67, "volume_Å3_per_atom": 13.17, "magnetic_order": "none", "formation_energy_with_spin_orbit_eV_per_atom": -0.484, "band_gap_with_spin_orbit_eV": 0.0, "states_at_fermi_level_with_spin_orbit_per_eV_per_atom": 0.76, "dimensions_of_bonding": 3, "is_polar": false, "nearest_neighbours_Å": {"Ni–Ni": 2.3, "Ni–Pt": 2.43, "Hf–Ni": 2.7}, "neighbours": {"Hf": "12 Ni at 2.70 to 2.97 Å, 2 Pt at 2.83 and 2.87 Å and 2 Hf at 3.28 and 3.37 Å", "Ni1": "6 Ni (2 at 2.30, 2 at 2.49 and 2 at 2.50 Å), 2 Pt at 2.43 Å and 4 Hf (2 at 2.95 and 2 at 2.97 Å) [icosahedron]", "Ni2": "7 Ni at 2.33 to 2.90 Å, 1 Pt at 2.55 Å and 4 Hf at 2.70 to 2.86 Å", "Pt": "8 Ni (4 at 2.43 and 4 at 2.55 Å) and 4 Hf (2 at 2.83 and 2 at 2.87 Å) [icosahedron]"}, "lowest_mixture_of_other_formulas": [{"formula": "HfNi3", "space_group": "P6_3/mmc", "share_of_atoms": 0.444, "formation_energy_eV_per_atom": -0.501}, {"formula": "HfNi4Pt", "space_group": "F-43m", "share_of_atoms": 0.333, "formation_energy_eV_per_atom": -0.518, "structure_is_from": "OQMD"}, {"formula": "HfNi2Pt", "space_group": "Cmcm", "share_of_atoms": 0.222, "formation_energy_eV_per_atom": -0.748, "structure_is_by_analogy": true}], "energy_above_that_mixture_meV_per_atom": 81}, "notes_on_the_results": {"notes": ["No lower state came from starting with parallel or opposed spins."]}, "run_times": {"relaxation_and_ground_state": ["The learned potential PET-OMat, first guess at the structure, which DFT may not use (9 atoms): 11 s on 4 vCPUs (AMD EPYC).", "r²SCAN single point (9 atoms, 81 k-points, spin-polarised): 17 s on 4 vCPUs (Intel Xeon 6975P-C).", "r²SCAN single point (9 atoms, 756 k-points): 15 s on 16 vCPUs (Intel Xeon).", "r²SCAN relaxation (9 atoms, 324 k-points, 6 steps): 22 s on 4 vCPUs (AMD EPYC 9R45).", "r²SCAN single point, 9 runs (spin-polarised, light settings): from 13 s (9 atoms, 432 k-points) to 35 s (18 atoms, 243 k-points) on 16 vCPUs (AMD EPYC), summing to 3.5 min.", "r²SCAN single point, 3 runs (9 atoms, light settings): from 19 s (432 k-points) to 19 s (486 k-points) on 4 vCPUs (AMD EPYC), summing to 57 s.", "r²SCAN single point with band energies (9 atoms, 432 k-points, bands at 509 k-points): 2.2 min on 4 vCPUs (AMD EPYC 7R43).", "r²SCAN single point with density of states (9 atoms, 180 k-points, 1,440-point k-mesh for the density of states): 23 s on 4 vCPUs (AMD EPYC 9R45).", "r²SCAN+SOC single point with density of states (9 atoms, 180 k-points, 1,440-point k-mesh for the density of states): 45 s on 16 vCPUs (AMD EPYC).", "Together these used 90 vCPU-minutes."]}}